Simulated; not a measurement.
{"formula": "Ag2ZnSnS4", "space_group": "I-42m", "property": "lattice thermal conductivity", "of": {"temperature_K": 600}, "method": {"name": "the phonons' Boltzmann equation with three-phonon, four-phonon and isotope scattering, and wave-like tunnelling between branches, on forces from r²SCAN", "program": "The DFT code, phono3py 4.13 and FourPhonon 1.3, with our own scripts for the force constants", "known_error": "In our tests near 300 K, some in PBEsol, crystals that were too anharmonic for this method or had imaginary modes came out at 0.3 to 4 times the measured value."}, "notes": ["The crystal is taken as perfectly ordered, and any mixing of its elements on one kind of site, as in a solid solution, would usually lower the conductivity, and greatly if their masses differ widely.", "Wavevectors q are in the reciprocal axes of the conventional cell.", "The values leave out spin–orbit coupling.", "The remaining notes are on the crystal's structure and ground state.", "A real form can lie above another if it is made at high pressure or temperature. DFT can also misrank two forms, as r²SCAN puts rutile above anatase, and hcp Co above bcc.", "r²SCAN puts Cu's and Ag's filled d levels too high, so such a compound's gap is typically 0.6 to 1.1 eV too narrow, and can close."], "caution": "Some of these results are doubtful; see the notes after them.", "structure": {"cell": {"a": 5.48, "c": 12.211}, "sites": [["Ag", "4d", 0, 0.5, 0.25], ["Zn", "2a", 0, 0, 0], ["Sn", "2b", 0, 0, 0.5], ["S", "8i", 0.2443, 0.2443, 0.1145]], "relaxed_in": "r²SCAN", "starting_structure": "a calculated one from the Materials Project"}, "values": {"conductivity_W_per_m_K": null}, "ground_state": {"method": "r²SCAN", "program": "dft", "energy_above_hull_meV_per_atom": 20, "magnetic_order": "none"}, "notes_on_the_results": {"notes": ["The conductivity isn't settled, since in displacements as large as thermal motion's at 600 K the cubic forces are 31.0% of the harmonic ones, and we trust force constants of the lattice at rest only up to 30%. The fitted force constants give no imaginary phonon.", "Its phonons' widths are on average 10.5% of their frequencies, where we trust this perturbation theory only up to 8%. Without four-phonon scattering, whose calculated rates are unsure once they are so high, the mean width would be 5.5%. The solution itself came to 0.65 W/(m K), as a mean over directions. That and the figures below may be far off, and count as no values. In our tests, crystals that were too anharmonic mostly came out at 0.4 to 0.9 times their measured conductivities, but CuI at 4 times. The force constants were fitted to the forces in 140 randomly displaced supercells, with Born charges found by perturbation theory with r²SCAN.", "By direction, the solution came to 0.76 W/(m K) in the plane of a and b, and 0.43 along c.", "The heat capacity is 1.77 MJ/(m³ K). In displacements as large as classical thermal motion's, the cubic forces are 31% of the harmonic ones. The strongest bonds set that figure, which says little of a loosely held atom. Over all the modes, most of which carry little heat, the phonons' widths are on average 10.5% of their frequencies, and would be 5.5% without four-phonon scattering. Four-phonon collisions make 43% of the scattering of those that carry the heat.", "Half of the heat is carried by phonons below 56 cm⁻¹, and nine tenths below 136, in a spectrum that reaches 356 and whose widest gap runs from 153 to 188. Half is carried by free paths of over 3.0 nm, in modes that hold 2.2% of the heat capacity. Half is carried by phonons that are faster than 1.8 km/s, and half by those that live longer than 1.3 ps. These medians follow whichever modes still carry the heat, so more scattering can raise them.", "By frequency, in steps of 25 cm⁻¹ from zero, the shares of the heat are 29, 16, 21, 17, 3, 5, 0, 0 and 3%, with 5% above 225. By branch, counted from the lowest at each wavevector, the first 6 carry 15, 15, 14, 1, 3 and 3%, and the other 18 together 49%.", "These are the 8 modes with the largest shares of the heat on this mesh of 1,210 wavevectors, each with its number of equivalent wavevectors, its frequency, speed and lifetime, and their joint share: branch 3 at q = (1/11, 0, 0), ×4, 21 cm⁻¹, 3.5 km/s, 9.4 ps, 3.5%; branch 1 at q = (1/11, 0, 0), ×4, 10 cm⁻¹, 1.8 km/s, 35 ps, 3.1%; branch 1 at q = (1/11, 0, 1/5), ×8, 13 cm⁻¹, 1.5 km/s, 25 ps, 2.7%; branch 3 at q = (1/11, 0, 1/5), ×8, 32 cm⁻¹, 3.5 km/s, 3.5 ps, 2.1%; branch 1 at q = (1/11, 1/11, 0), ×4, 10 cm⁻¹, 1.2 km/s, 54 ps, 2.1%; branch 3 at q = (0, 0, 1/5), ×2, 24 cm⁻¹, 4.3 km/s, 7.7 ps, 2.1%; branch 2 at q = (1/11, 0, 0), ×4, 13 cm⁻¹, 2.2 km/s, 14 ps, 1.9%; branch 1 at q = (1/11, 1/11, 1/5), ×8, 14 cm⁻¹, 1.4 km/s, 20 ps, 1.7%. The modes nearest Γ also stand for the longer waves that the mesh misses, so their shares, and those of the lowest frequencies, depend on the mesh. The four-phonon rates are sampled at random, so the lifetime and share of a mode that is scattered mostly that way can be far off.", "It would be 76% higher without four-phonon scattering, the same with one isotope of each element, and the same by relaxation times. Tunnelling between modes gives 27% of it, or 0.18 W/(m K), which is left out of the shares of the heat above. Tunnelling isn't calculated again for any figure in grains, with one isotope or without four-phonon scattering. Our own correction for the longest sound waves, which phono3py's mesh samples poorly, gives 7% of the conductivity. In grains of 100 nm, whose walls scatter every phonon, it is 0.60 W/(m K), or 92% as much.", "At 600 K its phonons are strongly damped. Heat then also shifts their frequencies, which is left out, and can change the value by a third or more.", "A separate calculation of its harmonic spectrum, by frozen waves, found no imaginary mode at its own wavevectors.", "The remaining notes are on the crystal's structure and ground state.", "The crystal lies 20 meV per atom above another structure of this formula, one from Alexandria in space group I-4."]}, "run_times": {"this_property": ["Drawing of randomly displaced supercells: 1 s on 4 vCPUs (Intel Xeon).", "r²SCAN single point, 102 runs: from 8 s (32 atoms, 12 k-points) to 45 s (40 atoms, 24 k-points) on 16 vCPUs, summing to 21 min.", "r²SCAN single point, 42 runs: from 11 s (24 atoms, 9 k-points) to 40 s (24 atoms, 18 k-points) on 4 vCPUs (AMD EPYC), summing to 17 min.", "r²SCAN DFPT permittivity and Born charges with their ground state (8 atoms, 200 k-points, 960-point non-uniform k-mesh for the field's response in a reduced basis): 3.8 min on 16 vCPUs (AMD EPYC).", "phono3py and FourPhonon, phonon Boltzmann transport with three-phonon scattering and randomly sampled four-phonon processes, after a fit of force constants to given forces (8 atoms, 1,210 three-phonon q-points): 2.9 min on 16 vCPUs (AMD EPYC).", "Together these used 8.6 vCPU-hours."]}}